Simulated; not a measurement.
{"formula": "BaCu2GeS4", "space_group": "P3_121", "property": "quasiparticle band gap", "method": {"name": "G₀W₀ from r²SCAN with the DFT code's correction for the incomplete basis, without phonons or spin–orbit coupling, but for the values that name the coupling", "program": "The DFT code, with the basis correction from", "known_error": "In our tests on 40 compounds of Cu, G₀W₀ from r²SCAN with the basis correction and the self-energy's diagonal alone missed 26 measured band gaps by 0.3 eV on average (by 14% in the median) and by 0.8 at worst, and was too wide in 6 and too narrow in 20. It lay from 0.19 eV below to 0.78 eV above the 14 measured optical gaps, which excitons can lower, and differed from them by 7% in the median. Spin–orbit coupling was included in those tests."}, "notes": ["For the gap with spin–orbit coupling, each band edge is moved as the coupling moves it in r²SCAN.", "Excitons absorb light below this gap: by some tens of meV in a covalent semiconductor, by up to several tenths of an eV in an oxide, and by 1 to 4 eV where molecular ions or separate groups, such as NO₂⁻ or VO₄³⁻, hold them.", "The remaining notes are on the crystal's structure and ground state.", "A measured crystal that otherwise matches it is reported with a distortion to a lower symmetry, which the calculated one lacks."], "structure": {"cell": {"a": 6.229, "c": 15.446}, "sites": [["Ba", "3a", 0.4318, 0, "1/3"], ["Cu", "6c", 0.0684, 0.4218, 0.4221], ["Ge", "3b", 0.2886, 0, "5/6"], ["S", "6c", 0.0461, 0.5306, 0.0528], ["S", "6c", 0.0944, 0.7632, 0.498]], "relaxed_in": "r²SCAN", "starting_structure": "a measured one from the Crystallography Open Database"}, "values": {"band_gap_eV": 2.41, "gap_type": "direct", "valence_top_at": "Γ", "conduction_bottom_at": "Γ", "least_direct_gap_eV": 2.41, "numerical_error_eV": 0.25, "quasiparticle_weight_at_valence_top": 0.71, "quasiparticle_weight_at_conduction_bottom": 0.78, "gap_between_the_same_states_in_r²SCAN_eV": 1.46, "gap_between_the_same_states_with_bare_exchange_eV": 10.8, "band_gap_with_spin_orbit_eV": 2.39, "least_direct_gap_with_spin_orbit_eV": 2.39}, "measured": ["Measured: band gap 2.49 eV (UV-vis diffuse reflectance).", "Measured: band gap 2.47 eV (powder)."], "ground_state": {"method": "r²SCAN", "program": "dft", "energy_above_hull_meV_per_atom": 0, "band_gap_eV": 1.46, "magnetic_order": "none"}, "notes_on_the_results": {"notes": ["On 9 k-points, with the screening and the empty bands cut off at 100 eV, G₀W₀'s gap is an unconverged 1.98 eV between the final edge states. Extrapolating the mesh, from 4 and 9 points, changes that by +0.04 eV. The DFT code's own correction for the incomplete basis, taken from two further runs on that finer mesh, one without it and one with it and with the program's own choice of bands and screening cutoff, changes it by +0.38 eV. The numerical error is about ±0.25 eV, mostly from the basis. The basis's share of that error isn't measured for this crystal, but is taken as 40% of the correction, and at least 0.25 eV.", "The compact d levels of Cu converge very slowly with the basis in GW, so where they form a band edge, the gap rests on the DFT code's correction for that basis, and may be off by a few tenths of an eV.", "As is usual, this G₀W₀ takes only the self-energy's diagonal, and linearises the quasiparticle equation. The weights Z are from the runs without the basis correction.", "The DFT code gives the quasiparticle levels and their correction for the basis, and our own scripts extrapolate them in k-points and interpolate them onto a denser mesh of k-points.", "The remaining notes are on the crystal's structure and ground state.", "The crystal's relaxation began in space group P3_1 with 24 atoms in the primitive cell, and ended within 0.03 Å of the higher symmetry of space group P3_121."]}, "run_times": {"this_property": ["G₀W₀@r²SCAN quasiparticle energies with their ground state (24 atoms, 4 k-points, 1,308 bands, 100 eV screening cutoff): 62 s on 4 vCPUs (AMD EPYC).", "G₀W₀@r²SCAN quasiparticle energies with their ground state (24 atoms, 9 k-points, 1,308 bands, 100 eV screening cutoff): 48 s on 16 vCPUs (AMD EPYC).", "r²SCAN single point with band energies, 2 runs (24 atoms, 36 k-points, bands at 2 k-points): 26 to 28 s each on 4 vCPUs (AMD EPYC).", "G₀W₀@r²SCAN quasiparticle energies without the basis correction, with their ground state (24 atoms, 9 k-points, 1,308 bands, 100 eV screening cutoff): 2.1 min on 4 vCPUs (Intel Xeon).", "G₀W₀@r²SCAN quasiparticle energies with the basis correction, with their ground state (24 atoms, 9 k-points, 780 bands, 101 eV screening cutoff): 99 s on 4 vCPUs (Intel Xeon).", "r²SCAN+SOC single point with band energies (24 atoms, 36 k-points, with a search for the band edges over many further k-points): 54 s on 16 vCPUs (AMD EPYC).", "Together these used 50 vCPU-minutes."]}}